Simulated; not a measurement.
{"film": "amorphous In–Ga–Zn oxide (In:Ga:Zn = 3:1:1)", "defect": "one added H", "method": "Plane-wave PAW DFT in VASP 6.6.1, with the potentials In_d, Ga_d_GW, Zn, O and H, at 450 eV, in a periodic amorphous cell of about 72 metal atoms, made self-consistent at the one k-point (¼, ¼, ¼). Each run begins with a rough one in PBEsol, which in a charged cell gives a BRMIX warning, as it starts from neutral atoms. Every run is a single point at a structure that r²SCAN relaxed in our DFT code, in a cell that a learned potential had quenched. A defect's structure is a minimum from a search about one site. It needn't be the lowest there, nor its charge the stable one. The cell has one defect for about 100 O, and a uniform background cancels any charge. Its O are matched to the perfect film's by the least movement, which also names any vacant site, and a distance from the defect is from the nearest of that site and its H. r²SCAN and LAK are meta-GGAs, and HSE06 is a screened hybrid. A quadrupole coupling, as NMR sees it, is C_Q = eQV_zz/h, where V_zz is the largest principal value in size of the electric field gradient at the nucleus, with the atoms at rest and no spin. η is that tensor's asymmetry, from 0 to 1, and near 1 the sign of C_Q means little. Q is 2.85783 for ²H, −25.58 for ¹⁷O, 772 for ¹¹⁵In, 107 for ⁷¹Ga and 122 for ⁶⁷Zn, in mb (Pyykkö, Mol. Phys. 116, 1328, 2018), the last good to 8%. The cores are frozen, so their polarisation is left out. The atoms described are any H, any hydroxyl's O, the nearest metal to any H on metal and, where electrons are trapped, the nearby metal or pair of metals whose spheres gain most s electrons in r²SCAN. Beside an H, those must also match the metals that hold the electrons in our DFT code. If that leaves no O or no metal, the most changed one is added, which is that within 4 Å whose 1s level the defect moves most, up or down. In, Ga and Zn count as bonded to O within 2.65, 2.35 and 2.5 Å, and to H within 2.45, 2.2 and 2.25, and H to O within 1.3.", "film's_making": "The film is modelled by 8 cubic, periodic and stoichiometric cells of 168 atoms, with no surface and no hydrogen of their own. A learned potential cooled each from a melt, at 10 K/ps from 1,900 to 700 K, at no pressure. r²SCAN relaxed the cells to zero pressure, though a cube keeps a shear stress of about 1 GPa, and aged them: it put a vacancy (neutral, and +2) or a proton at each O, or a hydride beside each metal atom, relaxed, undid that and relaxed again, and kept any form that was over 0.04 eV lower with no O–O or metal–metal bond. A wider search can still find lower ones. A sputtered or ALD film isn't made so, and its structure may differ.", "known_errors": "Against PySCF's r²SCAN with all electrons in 11 small molecules, the gradients at In, Ga and Zn were on average 10 to 12% too small with the usual potentials, and 2 to 4% with semicore ones, which free the next s and p shells. With either they were about 4% too small at O, and 3% too large at H. In four cells of amorphous InGaZnO₄, semicore potentials raised In's by 10%, Ga's by 9% and Zn's by 4%. No value here is corrected for that. In five defects' cells with the usual potentials, a cutoff of 600 eV or four k-points moved an element's in r²SCAN by under 1% on average. No larger cell was tried, and no second code has repeated a film.", "lab_check": "Against seven measured couplings of Zn, Ga and O in crystalline oxides and hydroxides, r²SCAN's median miss was 20%, which misses our bar of 15%, LAK's 20% and HSE06's 18%. r²SCAN's were 20 to 26% too small at three Ga, 43% at the one Zn, and up to 17% too large at three O. With semicore potentials, which we tried afterwards, its median miss was 18%. We found none at In or H, or in a film.", "series": "Quadrupole couplings: added H atoms in amorphous In–Ga–Zn oxide (In:Ga:Zn = 3:1:1)", "cell": {"name": "cell 4, site 160", "atoms_with_no_defect": "In42 Ga14 Zn14 O98", "side_Å": 13.01, "film's_density_g/cm³": 6.27}, "charge": "+1", "hydrogen_is": "a hydroxyl", "atoms_within_4_Å_of_the_defect_or_described_below,_by_their_numbers_in_this_cell,_xyz_in_Å": "H 168: 0.00 0.00 0.00; O 82: -0.88 0.26 0.35; O 141: 0.99 -1.37 -0.80; In 19: -0.43 -2.40 0.36; O 99: 0.16 1.48 -2.03; Ga 50: 1.38 2.03 -0.78; O 156: 2.51 0.91 0.13; In 26: -2.00 1.18 -1.44; In 34: -1.07 2.07 1.45; In 30: 0.36 -0.82 -2.63; O 133: 0.98 -1.98 1.88; In 16: 2.60 -1.12 0.67; O 149: -1.73 -0.69 -2.54; O 163: 0.44 3.25 0.27; O 96: -2.30 -2.55 -0.64; O 166: -2.15 2.89 -0.19; O 167: -2.80 0.97 2.18; O 137: -1.77 -2.64 1.99; O 160: -0.39 0.45 3.74; In 7: -2.21 -0.81 3.11; O 135: 1.32 2.56 2.75", "nuclei": [{"nucleus": "²H of atom 168", "is": "a hydroxyl's H", "neighbours_(and_how_many_O_each_metal_has)": "nearest O at 0.979 and 1.87 Å; its O has In at 2.12 Å (5 O), In at 2.31 Å (6 O)", "C_Q_MHz": {"r²SCAN": 0.249, "LAK": 0.248, "HSE06": 0.251}, "η": {"r²SCAN": 0.04, "LAK": 0.04, "HSE06": 0.03}}, {"nucleus": "¹⁷O of atom 82", "is": "a hydroxyl's O", "neighbours_(and_how_many_O_each_metal_has)": "In at 2.12 Å (5 O), In at 2.31 Å (6 O); H at 0.979 Å", "from_the_defect_Å": 0.98, "in_the_perfect_film": "In at 2.07 Å (5 O), In at 2.18 Å (6 O), In at 2.25 Å (6 O)", "moved_from_there_Å": 0.1, "in_the_perfect_film_in_r²SCAN": {"C_Q_MHz": 4.86, "η": 0.61}, "C_Q_MHz": {"r²SCAN": -5.32, "LAK": -5.56, "HSE06": -5.37}, "η": {"r²SCAN": 0.47, "LAK": 0.44, "HSE06": 0.47}}, {"nucleus": "¹¹⁵In of atom 26", "is": "the most changed metal within 4 Å", "neighbours": "O at 2.09, 2.12, 2.19, 2.21, 2.26 and 2.31 Å; nearest metal In at 3.16 Å", "from_the_defect_Å": 2.73, "in_the_perfect_film": "O at 2.11, 2.14, 2.18, 2.18, 2.27 and 2.29 Å; nearest metal In at 3.05 Å", "moved_from_there_Å": 0.13, "in_the_perfect_film_in_r²SCAN": {"C_Q_MHz": 130, "η": 0.89}, "C_Q_MHz": {"r²SCAN": 185, "LAK": 183, "HSE06": 196}, "η": {"r²SCAN": 0.64, "LAK": 0.64, "HSE06": 0.66}}], "other_atoms_within_4_Å": {"columns": "the atom (and its neighbours), its distance from the defect in Å, C_Q in MHz in the perfect film in r²SCAN, the same here in r²SCAN, LAK and HSE06, and η here in r²SCAN", "rows": ["O 141 (In3) 1.87 5.70 4.95 4.59 5.21 0.59", "In 19 (5 O, was 6 O) 2.46 251 277 275 291 0.50", "O 99 (In3Ga) 2.52 -2.93 -3.06 -2.93 -3.16 0.41", "Ga 50 (4 O) 2.57 -14.7 -12.1 -12.2 -12.7 0.33", "O 156 (In2Ga) 2.68 5.52 5.56 5.18 5.81 0.74", "In 34 (5 O) 2.74 201 178 174 187 0.77", "In 30 (5 O) 2.78 -351 -331 -329 -353 0.42", "O 133 (In4) 2.90 -2.79 -3.09 -2.87 -3.25 0.50", "In 16 (6 O) 2.91 -270 -270 -268 -284 0.50", "O 149 (In4) 3.15 2.57 2.40 2.27 2.49 0.62", "O 163 (InGa2Zn) 3.29 -2.04 1.61 1.55 1.67 0.98", "O 96 (In4) 3.50 2.20 2.38 2.29 2.43 0.78", "O 166 (In3) 3.61 4.63 4.61 4.29 4.90 0.61", "O 167 (In2Ga) 3.68 3.88 4.33 4.05 4.46 0.63", "O 137 (In4) 3.75 -2.29 -1.97 -1.99 -1.98 0.66", "O 160 (In3Ga) 3.78 -1.07 -1.31 -1.29 -1.33 0.83", "In 7 (6 O) 3.90 180 183 180 192 0.54", "O 135 (In2Ga) 3.99 3.57 3.06 2.80 3.28 0.32"]}, "run_times": ["r²SCAN ground state, with core levels and field gradients, in VASP, 2 runs (168 to 169 atoms): 494 to 842 s each on 16 vCPUs (AMD EPYC).", "LAK ground state, with core levels and field gradients, in VASP (169 atoms): 720 s on 16 vCPUs (Intel Xeon).", "HSE06 ground state, with core levels and field gradients, in VASP (169 atoms): 4,118 s on 16 vCPUs (AMD EPYC)."]}